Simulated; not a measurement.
{"formula": "Hf3TiFe4", "space_group": "P4/mmm", "property": "altermagnetism and spin splitting", "method": {"name": "r²SCAN", "program": "dft", "known_error": "Its classing of a given order agreed with a second analysis for all 137 antiferromagnets in our tests, so it is as sure as the calculated order and structure."}, "notes": ["The values leave out spin–orbit coupling.", "The remaining notes are on the crystal's structure and ground state.", "r²SCAN puts the magnetic metals Cr, Fe and Co too low in energy beside many of their compounds, so one that has been made can seem unstable, most of all where that element is among its competing phases.", "r²SCAN can give a metal moments that are too large, or that the real one lacks, and can choose the wrong order."], "values": {"is_altermagnet": false, "largest_spin_moment_within_a_sphere_μB": 1.05}, "structure": {"cell": {"a": 3.095, "c": 12.302}, "sites": [["Hf", "1a", 0, 0, 0], ["Hf", "2g", 0, 0, 0.2557], ["Ti", "1b", 0, 0, 0.5], ["Fe", "2h", 0.5, 0.5, 0.127], ["Fe", "2h", 0.5, 0.5, 0.3831]], "relaxed_in": "r²SCAN", "starting_structure": "a calculated one from the Alexandria database"}, "ground_state": {"method": "r²SCAN", "program": "dft", "energy_above_hull_meV_per_atom": 72, "magnetic_order": "antiferromagnetic"}, "notes_on_the_results": {"notes": ["In the calculated order, spins are opposed in all of the Fe2–Fe2 pairs at 2.88 Å and in none at 3.10 Å. An element's sites are numbered as they come in the structure. The real crystal's pattern can be another.", "It isn't an altermagnet, since an inversion takes one spin's atoms to the other's, which makes the two spins' bands the same at every k-point. None of the orders that were searched is one."]}}